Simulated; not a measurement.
{"formula": "Fe2WAl", "space_group": "Fm-3m", "property": "plasma frequency and Fermi velocity", "method": {"name": "r²SCAN", "program": "The DFT code and BoltzTraP2 26.3.1", "known_error": "In our tests on 28 metals, its plasma frequencies missed the measured ones by 13% in the median and were mostly too high, most of all in the magnets Fe and FeSn, at 1.7 and 2.6 times the measured."}, "notes": ["BoltzTraP2 interpolated the bands from 189 irreducible k-points. The sums over the Fermi surface are at 300 K, without spin–orbit coupling, averaged over magnetic domains. The plasma frequency is Drude's, unscreened. All electrons are taken to have one mean free path λ, which isn't calculated. Correlations that make electrons heavier are left out.", "These are the figures of the magnetic order that is given, and can change much with that order.", "The remaining notes are on the crystal's structure and ground state.", "r²SCAN puts the magnetic metals Cr, Fe and Co too low in energy beside many of their compounds, so one that has been made can seem unstable, most of all where that element is among its competing phases.", "r²SCAN can give a metal moments that are too large, or that the real one lacks, and can choose the wrong order."], "caution": "The crystal's structure or ground state is in some doubt; see the notes after the results.", "structure": {"cell": {"a": 5.888}, "sites": [["Fe", "8c", 0.25, 0.25, 0.25], ["W", "4a", 0, 0, 0], ["Al", "4b", 0.5, 0.5, 0.5]], "relaxed_in": "r²SCAN", "starting_structure": "a calculated one from the Materials Project"}, "values": {"plasma_frequency_eV": 4.04, "rms_fermi_velocity_1e5_m_per_s": 4.72, "resistivity_times_mean_free_path_1e-16_ohm_m2": 15.2}, "ground_state": {"method": "r²SCAN", "program": "dft", "energy_above_hull_meV_per_atom": 64, "magnetic_order": "antiferromagnetic"}, "notes_on_the_results": {"notes": ["On their own k-mesh, these sums have 0.36 states per eV and atom at the Fermi level.", "The remaining notes are on the crystal's structure and ground state.", "In its magnetic order, a distortion strains the crystal by up to 1.8%, which is averaged out in the structure that is given."]}, "run_times": {"this_property": ["r²SCAN single point with band energies, 3 runs (8 atoms, 864 k-points, spin-polarised): from 13 s (bands at 84 k-points) to 23 s (bands at 320 k-points) on 16 vCPUs (AMD EPYC), summing to 54 s.", "BoltzTraP2, band interpolation and Boltzmann transport, 2 runs (8 atoms, 10 bands): 7 s (84 irreducible k-points) and 7 s (189 irreducible k-points) on 4 vCPUs (AMD EPYC).", "Together these used 15 vCPU-minutes."]}}